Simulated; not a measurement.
{"formula": "LaMnOTe2", "space_group": "C2/m", "property": "relaxed structure and formation energy", "method": {"name": "r²SCAN", "program": "dft", "known_error": "On magnetic metals in our tests, it missed measured formation enthalpies by 0.08 eV per atom and volumes by 2% on average. Its competing phases and elements may have used one too. Put on one zero, their energies agreed within 0.13 meV per atom in nine of ten, but about one magnetic run in fifty ended in another state."}, "notes": ["A learned potential took the relaxation's first steps, and DFT finished it. No distortion of lower symmetry was looked for, except any that an order of spins or orbitals brings, so the crystal may be unstable against one.", "The values with spin–orbit coupling rest on a further run, with no atom moved and the spins started along c. All the others leave it out.", "The hull is built from a list of measured and predicted phases of these elements, in the same method. Most of those were relaxed by a learned potential and then loosely by DFT, which in a few left the potential's cell as it was.", "In our tests the cohesive energies of 22 transition metals missed by 0.4 eV per atom on average, and a compound carries its elements' errors in proportion.", "The states at the Fermi level are averaged over about 0.1 eV.", "A label such as Mn1 counts that element's sites, in the structure's order.", "Our list of phases has no other structure of this formula, so none was compared.", "r²SCAN can give a metal moments that are too large, or that the real one lacks, and can choose the wrong order."], "values": {"formation_energy_eV_per_atom": -1.833, "energy_above_hull_meV_per_atom": 61, "cohesive_energy_eV_per_atom": 4.74, "band_gap_eV": 0.0, "states_at_fermi_level_per_eV_per_atom": 0.23, "unenhanced_sommerfeld_coefficient_mJ_per_K2_per_mol_of_atoms": 0.54, "density_g_per_cm3": 6.6, "volume_Å3_per_atom": 23.41, "magnetic_order": "ferromagnetic", "kind_of_order_is_decided_in_this_method": true, "net_moment_μB_per_formula_unit": 4.09, "formation_energy_with_spin_orbit_eV_per_atom": -1.83, "band_gap_with_spin_orbit_eV": 0.0, "states_at_fermi_level_with_spin_orbit_per_eV_per_atom": 0.22, "dimensions_of_bonding": 3, "is_polar": false, "nearest_neighbours_Å": {"Mn–O": 2.21, "La–O": 2.38, "Mn–Te": 2.75}, "neighbours": {"La": "3 O (1 at 2.38 and 2 at 2.39 Å), 6 Te at 3.38 to 3.73 Å and 3 Mn (1 at 3.71 and 2 at 3.80 Å) [1 more Te at 4.06 Å]", "Mn1": "6 Te (4 at 2.75 and 2 at 2.80 Å) [MnTe₆ octahedron, angles 83 to 97°]", "Mn2": "2 O at 2.21 Å (180° apart) and 4 Te at 2.84 Å [MnO₂Te₄ octahedron, angles 87 to 93°]", "O": "1 Mn at 2.21 Å and 3 La (1 at 2.38 and 2 at 2.39 Å)", "Te1": "3 Mn (1 at 2.80 and 2 at 2.84 Å) and 3 La (1 at 3.38 and 2 at 3.50 Å)", "Te2": "2 Mn at 2.75 Å (97° apart) and 3 La (2 at 3.59 and 1 at 3.73 Å)"}, "shortest_distances_of_other_pairs_Å": {"La–La": 3.75}, "lowest_mixture_of_other_formulas": [{"formula": "La2O2Te", "space_group": "I4/mmm", "share_of_atoms": 0.5, "formation_energy_eV_per_atom": -3.302, "structure_is_from": "the Materials Project"}, {"formula": "MnTe", "space_group": "P4/nmm", "share_of_atoms": 0.4, "formation_energy_eV_per_atom": -0.607, "structure_is_from": "our own calculations"}, {"formula": "Te", "share_of_atoms": 0.1}], "energy_above_that_mixture_meV_per_atom": 61}, "structure": {"cell": {"a": 12.344, "b": 4.124, "c": 9.196, "beta": 90.41}, "sites": [["La", "4i", 0.2253, 0, 0.333], ["Mn", "2a", 0, 0, 0], ["Mn", "2d", 0, 0.5, 0.5], ["O", "4i", 0.3259, 0, 0.5553], ["Te", "4i", 0.0472, 0, 0.7027], ["Te", "4i", 0.3547, 0, 0.9682]], "relaxed_in": "r²SCAN", "before_relaxation": {"source": "a guess, made by putting other elements into another crystal's structure, and relaxing or resizing it with learned potentials", "space_group": "C2/m", "cell": {"a": 12.289, "b": 4.141, "c": 9.217, "beta": 90.21}, "sites": [["La", "4i", 0.2262, 0, 0.3332], ["Mn", "2a", 0, 0, 0], ["Mn", "2d", 0, 0.5, 0.5], ["O", "4i", 0.3261, 0, 0.5544], ["Te", "4i", 0.0476, 0, 0.7071], ["Te", "4i", 0.3528, 0, 0.9637]]}}, "notes_on_the_results": {"notes": ["Through its 3 O and 6 Te, La shares faces with 2 La and 2 Mn, edges with 4 La and 4 Mn, and corners with 4 La and 4 Mn. Through its 6 Te, Mn1 shares faces with 2 La, edges with 4 La and 2 Mn, and corners with 4 La and 4 Mn (Mn–Te–Mn 127°). Through its 2 O and 4 Te, Mn2 shares faces with 2 La, edges with 4 La and 2 Mn, and corners with 4 La and 4 Mn (Mn–Te–Mn 127°).", "The formation energy is relative to double hcp La, antiferromagnetic δ-Mn (lower in r²SCAN than its usual form), O₂ molecules and trigonal Te.", "The MnTe in the mixture lies 49 meV per atom below its usual form, which is in space group P6_3/mmc (COD 1537607).", "The relaxed crystal is itself among the listed phases, one built by analogy with a form of CeMnOTe₂.", "Its electrons could fill whole bands, but these overlap the next by at least 1.18 eV."]}, "run_times": {"relaxation_and_ground_state": ["The learned potential PET-OMat, first guess at the structure, which DFT may not use (10 atoms): 17 s on 4 vCPUs (AMD EPYC).", "r²SCAN single point (10 atoms, 48 k-points, spin-polarised): 18 s on 4 vCPUs (AMD EPYC).", "r²SCAN single point, 17 runs (spin-polarised): from 8 s (10 atoms, 144 k-points, light settings) to 1.7 min (40 atoms, 100 k-points) on 16 vCPUs (AMD EPYC), summing to 7.7 min.", "r²SCAN relaxation, 6 runs (spin-polarised): from 23 s (10 atoms, 162 k-points, 7 steps) to 59 s (20 atoms, 200 k-points, 6 steps) on 16 vCPUs (AMD EPYC), summing to 4.7 min.", "r²SCAN single point with band energies (10 atoms, 400 k-points, bands at 277 k-points, spin-polarised): 42 s on 16 vCPUs (AMD EPYC).", "r²SCAN single point with density of states (10 atoms, 96 k-points, 768-point k-mesh for the density of states, spin-polarised): 22 s on 16 vCPUs (Intel Xeon).", "r²SCAN+SOC single point with density of states (10 atoms, 96 k-points, 768-point k-mesh for the density of states): 4.7 min on 16 vCPUs (AMD EPYC).", "Together these used 4.9 vCPU-hours."]}}